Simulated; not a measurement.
{"formula": "Ti4GeSi7", "space_group": "I2_12_12_1", "property": "barrier to an atom's migration", "of": {"atom": "Si", "mechanism": "interstitial", "path": "the easiest"}, "method": {"name": "r²SCAN in a supercell, on paths from nudged elastic bands in the learned potential PET-MAD", "program": "The DFT code, with UPET 0.3.1 and ASE 3.30 for the paths"}, "notes": ["The barrier is the least energy, above the lowest form of one isolated interstitial, at which the hops that were found join into an endless path. The energy to make the interstitial, its binding to other defects, and zero-point motion are left out.", "The supercell has 96 atoms and repeats every 11.9 Å, with the crystal's lattice held. The interstitial is neutral, since the crystal is a metal.", "The potential's own values, the hops' lengths and the size corrections come from structures that the learned potential PET-MAD relaxed and DFT didn't. The potential was trained on r²SCAN.", "Each energy has its own size correction, for the strain between the defect and its periodic copies, which the potential finds in a cell of 192 atoms. The nearest copies lie hardly farther off in the larger cell, so it shows only part of the strain.", "An element's sites are numbered in the order in which the structure lists them.", "Fixed settings of the search for hops, unless a run says otherwise: BFGS relaxes the defect's forms to 0.015 eV/Å or for 150 steps, whichever comes first. A band starts with 5 to 9 images between its ends, and has springs of 1 eV/Å² and the improved tangent. FIRE moves it to 0.3 eV/Å or for 25 steps, and then, with its top image climbing and looser limits for the others, to 0.04 eV/Å or for 80 steps. A band that passes a resting place is split there. A top image that hasn't settled is then moved on its own, by BFGS. A hop is given up if its ends relax to other places, if over 0.12 eV/Å is left on its top image, or if an atom jumps over 2.2 Å between images. In a larger cell BFGS relaxes each form and saddle to 0.01 eV/Å or for 110 steps, with a saddle kept from moving along its band. Any band still running 120 minutes into the search is stopped, and so is any relaxation at 180 minutes.", "Fixed settings of DFT's correction of a hop: it takes up to 10 quasi-Newton steps, which start from the potential's force constants and move no atom over 0.2 Å. They end once the next is predicted to change the energy by under 0.02 eV, or 0.06 after the last that is allowed, and that change is added. A saddle whose first forces reach 0.15 eV/Å (rms) is also tested by a step off it, if any step is left."], "caution": "Some of these results are doubtful; see the notes after them.", "values": {"barrier_eV": 0.37, "path_crosses_the_crystal": "along c", "hops_calculated_in_DFT": [{"between": "form B and form B", "atoms_move_by_Å": [1.13, 1.13], "saddle_above_the_lowest_form_eV": 0.22}, {"between": "form B and form D", "atoms_move_by_Å": [1.3, 1.26, 0.88], "saddle_above_the_lowest_form_eV": 0.33}, {"between": "form D and form D", "atoms_move_by_Å": [1.16, 1.16], "saddle_above_the_lowest_form_eV": 0.37}], "energy_above_the_lowest_form_eV": {"form A": 0.0, "form D": 0.31}, "neighbours_of_the_atom_that_moves_farthest": {"at_the_limiting_saddle": "2 Si at 2.23 to 2.41 Å, 1 Ge at 2.34 Å and 4 Ti at 2.47 to 2.74 Å", "nearest_other_atom_there": "Si at 2.76 Å", "nearest_Si_when_it_is_on_its_lattice_site": "4 at 2.51 to 2.82 Å"}, "size_correction_in_the_barrier_eV": -0.01, "by_the_learned_potential_alone": {"barrier_eV": 0.41, "energies_along_the_limiting_hop_without_size_correction_eV": [0.32, 0.37, 0.42, 0.41, 0.42, 0.38, 0.32], "limiting_hop_bows_by_Å": 0.0}}, "structure": {"cell": {"a": 8.28, "b": 8.553, "c": 9.618}, "sites": [["Ti", "4a", 0.2494, 0, 0.25], ["Ti", "4b", 0.25, 0.5006, 0], ["Ti", "4c", 0, 0.25, 0.3747], ["Ti", "4c", 0, 0.25, 0.8766], ["Ge", "4a", 0.5862, 0, 0.25], ["Si", "4a", 0.9164, 0, 0.25], ["Si", "8d", 0.0894, 0.0015, 0.0031], ["Si", "8d", 0.1624, 0.2509, 0.1257], ["Si", "8d", 0.1633, 0.2461, 0.6218]], "relaxed_in": "r²SCAN", "starting_structure": "an ordered model of a disordered alloy, made by putting other elements into a structure from the Materials Project or the Crystallography Open Database and relaxing it with the learned potential PET-OMat"}, "ground_state": {"method": "r²SCAN", "program": "dft", "energy_above_hull_meV_per_atom": 45, "magnetic_order": "none"}, "notes_on_the_results": {"notes": ["As the potential relaxes it, without DFT, the interstitial can rest in several forms. Form A is a pair of Si atoms 2.28 Å apart, in place of one on a site of Si1. Form B, which is 0.20 eV higher, is a pair of Si atoms 2.26 Å apart, in place of one on a site of Si3. Form C, which is 0.33 eV higher, is at (0.25, 0.15, 0.00), with 4 Si at 2.19 to 2.24 Å and 4 Ti at 2.56 to 2.67 Å. Form D, which is 0.32 eV higher, is a pair of Si atoms 2.25 Å apart, in place of one on a site of Si4. Form E, which is 0.45 eV higher, is at (0.25, 0.13, 0.50), with 4 Si at 2.19 to 2.27 Å and 4 Ti at 2.59 to 2.64 Å. Form F is 0.53 eV higher, G is 0.67 eV higher and H is 0.68 eV higher.", "On the potential's interstitial and saddle, r²SCAN found forces of 0.08 eV/Å (rms). Relaxing them in r²SCAN moved atoms by up to 0.06 Å. That took 1 step for the interstitial and 1 step for the saddle.", "Joining hops into one network in all three directions takes 0.52 eV, by a calculation that rests partly on structures which only the potential relaxed.", "In the supercell the potential has 0.42 eV for the saddle that limits its own easiest path, and on the same structures, with no atom moved, a second potential, PET-OMat, has 0.47 eV.", "The search follows a limited number of forms and hops, and can miss a lower path. Of 80 candidate hops, 17 were followed to a saddle, and 6 of those proved to be several hops in a row."]}, "run_times": {"this_property": ["The learned potential PET-MAD, relaxations and nudged elastic bands for an interstitial's hops (97 atoms, at least 17 paths, minima and saddles relaxed again with 193 atoms): 42 min on 16 vCPUs (Intel Xeon).", "The learned potential PET-MAD, finite-difference Hessian to precondition DFT's steps, 5 runs (97 atoms): 84 s to 1.8 min each on 4 vCPUs (Intel Xeon), summing to 7.9 min.", "r²SCAN single point, 10 runs (97 atoms, 4×4×4 k-mesh): 2.3 to 4.4 min each on 16 vCPUs (AMD EPYC), summing to 35 min.", "Together these used 21 vCPU-hours."]}}